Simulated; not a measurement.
{"formula": "Tl2AcNp3O12", "space_group": "R-3m", "property": "relaxed structure and formation energy", "method": {"name": "r²SCAN", "program": "dft", "known_error": "On compounds of Pa to Cm in our tests, with or without rVV10, it missed over 50 measured formation enthalpies by 0.07 to 0.08 eV per atom and 147 volumes by 2.2% on average."}, "notes": ["A learned potential took the relaxation's first steps, and DFT finished it. No distortion of lower symmetry was looked for, except any that an order of spins or orbitals brings, so the crystal may be unstable against one.", "The values with spin–orbit coupling rest on a further run, with no atom moved and the spins started along c. All the others leave it out. With Pa to Cm we haven't tested the coupling's effect on the formation energy against measurement, and it can differ much between functionals and between programs.", "The hull is built from a list of measured and predicted phases of these elements, in the same method. Most of those were relaxed by a learned potential and then loosely by DFT, which in a few left the potential's cell as it was.", "In our tests the cohesive energies of Th to Cm missed by up to 1 eV per atom.", "Without spin–orbit coupling, which lowers free atoms of Tl, Pb, Bi and Po, the cohesive energy is too high.", "The states at the Fermi level are averaged over about 0.1 eV.", "A label such as O1 counts that element's sites, in the structure's order.", "The formation energy is relative to hcp Tl, fcc Ac, α-Np and O₂ molecules.", "Our list of phases has no other structure of this formula, so none was compared.", "A partly filled 5f shell has several states in r²SCAN, and a calculation can end in one that is up to 0.1 eV per atom above the lowest, with another gap and another ranking of the magnetic orders.", "The moments on neptunium are the spins alone, without the orbital moment, which opposes the spin and is usually as large or larger. The real moments on neptunium, and their order, may be quite different, or they may vanish.", "Actinium and neptunium have no stable isotopes, so this crystal is radioactive.", "r²SCAN can give a metal moments that are too large, or that the real one lacks, and can choose the wrong order."], "caution": "Some of these results are doubtful; see the notes after them.", "structure": {"cell": {"a": 8.131, "c": 16.401}, "sites": [["Tl", "6c", 0, 0, 0.3859], ["Ac", "3a", 0, 0, 0], ["Np", "9d", 0.5, 0, 0.5], ["O", "18h", 0.1163, 0.8837, 0.1363], ["O", "18h", 0.1428, 0.8572, 0.7215]], "relaxed_in": "r²SCAN", "before_relaxation": {"source": "a calculated one from the Alexandria database", "space_group": "R-3m", "cell": {"a": 8.204, "c": 16.614}, "sites": [["Tl", "6c", 0, 0, 0.3832], ["Ac", "3a", 0, 0, 0], ["Np", "9d", 0.5, 0, 0.5], ["O", "18h", 0.1158, 0.8842, 0.1399], ["O", "18h", 0.1468, 0.8532, 0.7204]]}}, "values": {"formation_energy_eV_per_atom": -2.703, "energy_above_hull_meV_per_atom": 21, "cohesive_energy_eV_per_atom": 5.75, "band_gap_eV": 0.0, "states_at_fermi_level_per_eV_per_atom": 0.62, "unenhanced_sommerfeld_coefficient_mJ_per_K2_per_mol_of_atoms": 1.47, "density_g_per_cm3": 8.16, "volume_Å3_per_atom": 17.39, "magnetic_order": "ferrimagnetic", "kind_of_order_is_decided_in_this_method": false, "net_moment_μB_per_formula_unit": 0.0, "formation_energy_with_spin_orbit_eV_per_atom": -2.729, "band_gap_with_spin_orbit_eV": 0.0, "states_at_fermi_level_with_spin_orbit_per_eV_per_atom": 0.6, "dimensions_of_bonding": 3, "is_polar": false, "nearest_neighbours_Å": {"Np–O": 1.86, "Tl–O": 2.67, "Ac–O": 2.77}, "neighbours": {"Tl": "3 O at 2.67 Å [TlO₃ trigonal pyramid]", "Ac": "12 O (6 at 2.77 and 6 at 2.83 Å) [AcO₁₂ icosahedron]", "Np": "6 O (2 at 1.86 and 4 at 2.14 Å, the nearest two 180° apart) [NpO₆ octahedron, uneven bonds, angles 83 to 97°]", "O1": "2 Np at 2.14 Å (143° apart) and 1 Ac at 2.77 Å", "O2": "1 Np at 1.86 Å, 1 Tl at 2.67 Å and 1 Ac at 2.83 Å"}, "shortest_distances_of_other_pairs_Å": {"Ac–Np": 3.6, "Tl–Tl": 3.74}, "lowest_mixture_of_other_formulas": [{"formula": "AcNpO4", "space_group": "C2/c", "share_of_atoms": 0.333, "formation_energy_eV_per_atom": -3.589, "structure_is_from": "our own calculations"}, {"formula": "Tl2Np2O7", "space_group": "Imma", "share_of_atoms": 0.306, "formation_energy_eV_per_atom": -2.484, "structure_is_by_analogy": true}, {"formula": "NpO3", "space_group": "I4/mcm", "share_of_atoms": 0.222, "formation_energy_eV_per_atom": -2.971, "structure_is_by_analogy": true}, {"formula": "Tl2O3", "space_group": "Ia-3", "share_of_atoms": 0.139, "formation_energy_eV_per_atom": -0.783, "structure_is_from": "the Materials Project"}], "energy_above_that_mixture_meV_per_atom": 21}, "notes_on_the_results": {"notes": ["Through its 3 O, Tl shares corners with 3 Ac and 3 Np. Through its 12 O, Ac shares faces with 6 Np, and corners with 6 Tl. Through its 6 O, Np shares faces with 2 Ac, and corners with 2 Tl and 4 Np (Np–O–Np 143°).", "The relaxed crystal is itself among the listed phases, one from Alexandria.", "The magnetic order is undecided, since the lowest states are too close to rank with confidence.", "In its magnetic order, a distortion shifts atoms by up to 0.05 Å, which is averaged out in the structure that is given. Before that averaging, 2/3 of Np has 6 O (2 at 1.86, 2 at 2.11 and 2 at 2.15 Å) and 1/3 has 6 O (2 at 1.87 and 4 at 2.17 Å).", "Any gap is under 0.05 eV. Its Fermi level lies about 0.2 eV above a gap of about 0.5 eV, with 2 electrons between them for every 18 atoms, and less than 0.1 eV below a gap of about 1.0 eV, with 1 hole between them for every 18 atoms. r²SCAN puts the filled 5f levels of neptunium too high and the empty ones too low, which can close a gap, and then makes its magnetic order unreliable. Such salts are usually insulators, so the real crystal may well have a gap."]}, "run_times": {"relaxation_and_ground_state": ["The learned potential PET-OMat, first guess at the structure, which DFT may not use (18 atoms): 11 s on 4 vCPUs (AMD EPYC).", "r²SCAN single point, 4 runs (18 atoms): from 36 s (80 k-points, light settings) to 66 s (98 k-points, spin-polarised, light settings) on 4 vCPUs (Intel Xeon), summing to 3.8 min.", "r²SCAN single point, 10 runs (spin-polarised): from 16 s (36 atoms, 49 k-points, light settings) to 3.9 min (36 atoms, 40 k-points, light settings) on 16 vCPUs, summing to 13 min.", "r²SCAN relaxation, 6 runs (spin-polarised): from 1.8 min (18 atoms, 7×7×7 k-mesh, 2 steps) to 15 min (18 atoms, 400 k-points, 11 steps) on 16 vCPUs, summing to 41 min.", "r²SCAN single point with band energies, 2 runs (18 atoms, 400 k-points, spin-polarised): 2.6 min (bands at 36 k-points) and 2.6 min (bands at 209 k-points) on 16 vCPUs (Intel Xeon).", "r²SCAN single point with density of states (18 atoms, 60 k-points, 480-point k-mesh for the density of states, spin-polarised): 43 s on 16 vCPUs (Intel Xeon).", "r²SCAN+SOC single point with density of states (18 atoms, 60 k-points, 480-point k-mesh for the density of states): 5.1 min on 16 vCPUs (Intel Xeon).", "Together these used 17 vCPU-hours."]}}